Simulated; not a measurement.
{"formula": "ErB2C2", "space_group": "P4/mbm", "property": "optical response and colour of a metal", "method": {"name": "r²SCAN", "program": "our DFT code", "known_error": "In our tests on 21 metals, its reflectance near 633 nm missed the measured one by 4 percentage points in the median, but by 19 to 28 in copper, TiN and AuAl₂, and in an earlier test by 38 in VN."}, "notes": ["The spectrum is that of independent particles, without local fields or spin–orbit coupling. The free electrons' damping isn't calculated, but taken as 0.1 eV. The transitions between bands are smeared by 0.1 eV, and their lifetimes, which would smooth peaks and dips, are left out.", "A reflectance is a flat surface's at normal incidence, and the colour is that of its mirror reflection in daylight. They and ε are means over polarisations. The film is free-standing and has that mean ε, and the sunlight is AM1.5G. The sphere is far smaller than the wavelength, and a value for a range is a mean over photon energy. The dip is the lowest clear local minimum from 390 to 750 nm, and its place is only rough.", "The 4f electrons of Er are held in the core, so every transition from or to them is missing.", "The lowest plasmon is taken as the first energy at which ε₁ rises through zero with an ε₂ under 2, or under 5 if that zero is sharp. The strongest peak of energy loss can lie far higher.", "The remaining notes are on the crystal's structure and ground state.", "Er is calculated as trivalent, with its 4f electrons held in the core, so their moment and levels are left out. Its PAW file is pslibrary's, regenerated with an added f projector that was set by agreement with VASP."], "values": {"unscreened_plasma_energy_of_free_electrons_eV": 5.34, "polarisation_of_plasmon_and_onset": "none, as they are those of the mean ε", "lowest_plasmon_eV": 1.71, "interband_onset_eV": null, "width_of_clear_window_above_plasmon_eV": 0.0, "reflectance_percent": {"450 nm": 21, "550 nm": 25, "633 nm": 47, "650 nm": 47}, "permittivity_at_633_nm": {"ε1": 0.66, "ε2": 6.4}, "dip_in_reflectance": {"wavelength_nm": 450, "reflectance_percent": 21}, "interband_ε2": {"0.5 eV": 19, "0.75 eV": 15, "1 eV": 4.9, "1.25 eV": 2.4, "1.5 eV": 1.3, "2 eV": 5.9, "3 eV": 4.3, "5 eV": 4.7}, "colour_CIELAB": {"L*": 61, "a*": 17, "b*": 14, "C*": 22}, "sunlight_absorbed_by_an_opaque_piece_percent": 46, "daylight_through_a_10_nm_film_percent": 65, "width_of_hyperbolic_range_eV": 0.17, "absorption_of_a_small_sphere_in_water_um2_per_um3": {"400 to 700 nm": 25, "700 to 1350 nm": 15}, "mean_interband_ε2_from_800_to_2500_nm": 8.2}, "structure": {"cell": {"a": 5.317, "c": 3.503}, "sites": [["Er", "2a", 0, 0, 0], ["B", "4h", 0.136, 0.636, 0.5], ["C", "4h", 0.3375, 0.8375, 0.5]], "relaxed_in": "r²SCAN", "starting_structure": "a measured one from the Crystallography Open Database"}, "ground_state": {"method": "r²SCAN", "program": "our DFT code", "energy_above_hull_meV_per_atom": 0, "magnetic_order_without_4f_moments": "none"}, "notes_on_the_results": {"notes": ["With the transitions between bands, the lowest plasmon lies at 1.71 eV, where the mean ε₁ rises through zero and ε₂, with the free electrons' part, is 2.7. With such a loss a zero counts only if its width is under a fifth of its energy, and this one's width is 0.24 eV, which depends on the assumed damping. By axis, the lowest plasmons are: 1.57 eV across c and none under 8 eV (a zero at 2.45 eV is too damped) along c.", "Up to 8 eV, the mean ε₂ of the transitions between bands has local peaks of 21 at 0.6 eV, 6.1 at 2.0 eV and 6.7 at 4.4 eV. It is already over 1 at 0.3 eV, the lowest energy that is looked at, so no onset is given. It is over 1 at the plasmon, so no clear window, in which it would stay under 1, opens there.", "At 633 nm, by axis, ε is 3.0 + 8.7i across c and −3.9 + 1.9i along c. Depending on the polarisation, it reflects 35% across c and 71% along c, a contrast of 36 points.", "Between 0.5 and 5 eV, a small sphere of it in water absorbs with its most prominent peak at 1.44 eV, where its cross-section for each volume is 58 μm² per μm³ and ε is −3.3 + 1.8i for the polarisation that absorbs most. The sphere's plasmon needs ε₁ near −3.5 and a small ε₂.", "From 1.63 eV to 1.80 eV the crystal is hyperbolic: ε₁ is negative for one polarisation and positive for another, and in both larger in size than ε₂. The loss matters least at 1.68 eV, where ε is 3.3 + 2.3i across c and −8.9 + 2.3i along c. Its lower end is set by the positive ε₁, and just beyond it ε is 1.5 + 1.7i across c. Its upper end is set by the positive ε₁, and just beyond it ε is 5.4 + 5.7i across c."]}, "run_times": {"this_property": ["Our DFT code, r²SCAN single point with independent-particle optics (10 atoms, 588 k-points, 45 empty bands): 3.7 min on 4 vCPUs (AMD EPYC)."]}}